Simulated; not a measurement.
{"step": "Ta((CH3)3CN)(N(CH3)2)2(NH2)* + H* → Ta((CH3)3CN)(N(CH3)2)(NH2)* + HN(CH3)2*", "face": "ε-TaN(10-11)", "about": "Part of a network of reactions for the thermal atomic layer deposition of TaN on itself. The slab was cut from the crystal at rev-vdW-DF2's lattice (a = 5.210, c = 2.913 Å), and is 9.2 Å thick, with its lowest 58% of atoms held and N outermost. In rev-vdW-DF2 it had the lowest surface energy of 12 endings with the film's own formula, of 4 low-index faces that aren't polar, each in its smallest cell. In rev-vdW-DF2's tests of this slab with Cl, CO and an adatom, a finer k-mesh than the energies' moved an energy of adsorption by up to 0.02 eV (0.7%), a wider cell (where the site was the same) by 0.006 eV (0.3%), and more held layers by 0.03 eV (1.1%), where the percentages are of those energies' mean size. Vibrations are taken on a rigid slab, so by the reduced mass the stretch of a bond to one of its N, other than H's, can be a quarter or more too low. The film is taken to be this form of the crystal, though it may grow in another, or be amorphous.", "method": "Plane-wave PAW DFT in our DFT code. rev-vdW-DF2 made the structures and vibrations, from starts that learned potentials proposed, and r²SCAN+rVV10, optB88-vdW and RPBE are single points on those structures. optB88-vdW is close kin to rev-vdW-DF2, so their agreement shows little, and RPBE has no dispersion, so it binds large fragments too weakly. A star marks what is adsorbed. Each fragment is alone in its cell on a clean face, where a film that grows is crowded and rough. Energies are electronic, with no zero-point energy unless they say so. The slab is Ta84N84, with its lowest 98 atoms held, in a cell of 1.96 nm² by 27.5 Å, with a dipole correction. Its k-mesh is 2×2 shifted for structures and 2×2 shifted for energies, which are extrapolated from a Gaussian smearing of 0.2 eV. Each energy had a search for lower electronic states. rev-vdW-DF2's also tested for a magnet, and the other methods have spin only where it found one. Wavenumbers are with the slab held still, so by the reduced mass the stretch of a bond to one of its atoms is too low, by up to about half where that atom is much the lighter. Reactants and products are each at their lowest found, and apart, from runs that aren't among those timed here. Atoms count as bonded within 1.22 times the sum of their covalent radii plus 0.1 Å, and hollows of different stacking aren't told apart.", "search": "The learned potential PET-MAD began 18 scans and 40 guesses with the bonds half made, and refined the lowest, which it also tried at 24 other places. Another learned potential climbed from 32 copies of the lowest tops. DFT tried 2 of the lowest paths, and a lower one may exist. Moves between sites and conformers are taken to be faster than the step. One calculator jumped between all these structures, which is the likely cause of any warning on its trajectory's energy.", "known_errors": ["Against 15 barriers of small molecules on Ru, Rh, Ir and NiAl, derived from measurements (three are those of functionals that match molecular beams, one of them RPBE), the mean absolute error was 0.41 eV (46% of the mean size) in rev-vdW-DF2, 0.50 (55%) in r²SCAN+rVV10, 0.35 (39%) in optB88-vdW and 0.16 (18%) in RPBE. On average rev-vdW-DF2 put the 7 from the gas 0.56 eV (77%) too low, the 5 splittings on the surface 0.29 eV (31%) too low and the 3 recombinations 0.28 eV (22%) too high. In rev-vdW-DF2, 29 differences between them of over 0.2 eV (0.87 on average) were 58% off, and 86% had the right sign. So rev-vdW-DF2 missed our pass mark (0.2 eV and 25%, with differences under 50% off and 85% right in sign). RPBE met it. Trends between faces are barely tested. No measured case had a halogen, a precursor or a large ligand, or was on Mo or a silicide.", "In all 26 whole reactions that were checked against tabulated enthalpies (of metal halides, carbonyls and RuO₄), all four methods put the way from the gaseous precursor to the film too far uphill, by a mean 1.6 to 1.9 eV a molecule (47% to 57% of the mean size). Their spread doesn't show this error, and how it's shared among the steps is unknown.", "A random 162 steps were searched again on PET-MAD alone, about three times as hard and from another seed. In rev-vdW-DF2 its top was over 0.1 eV lower (about 14% of a typical barrier) in 24, and that much higher in 11. Only 10 of the lower ones were converged saddles that lead to the products, and those were at most 0.5 eV lower.", "As a test of the program alone, VASP made r²SCAN+rVV10 single points on the same structures for 1099 steps of smaller fragments without spin. Its barriers differed from our DFT code's by a mean 0.004 eV (0.6% of their mean size), and by at most 0.03."], "outcome": "The top is a saddle that was converged on DFT's forces, with a negative curvature along its mode. DFT relaxations from its two sides gave the structures before and after it. Those could stop at 0.05 eV/Å, so either may be a shelf and no true minimum.", "top_above_the_reactants_eV": {"rev-vdW-DF2": 1.96, "r²SCAN+rVV10": 2.07, "optB88-vdW": 2.01, "RPBE": 1.81, "range": "0.26 eV, 13% of their mean size (0.11 eV without RPBE)"}, "reaction_energy_eV": {"rev-vdW-DF2": -0.03, "r²SCAN+rVV10": -0.02, "optB88-vdW": -0.01, "RPBE": -0.34, "range": "0.33 eV, of values near zero (0.02 eV without RPBE)", "signs": "too near zero to tell"}, "rates": {"about": "By transition-state theory, at kT/h over the highest in free energy of the top and the two sides, with no tunnelling, diffusion or count of equivalent paths. Where two fragments meet, a constant is per site, and is to be multiplied by both coverages. The adsorbate's atoms vibrate harmonically on a rigid slab, with imaginary modes and those under 50 cm⁻¹ raised to that, which understates the entropy of what is loosely bound.", "°C": [200, 300, 400], "forward": {"rev-vdW-DF2_zero_point_change_to_the_top_eV": -0.06, "rev-vdW-DF2_prefactor_over_the_top_at_300_°C_per_s": "4.5e+13", "log10_rate_constant_per_s": {"rev-vdW-DF2": [-6.7, -3.1, -0.5], "r²SCAN+rVV10": [-7.9, -4.0, -1.3], "optB88-vdW": [-7.3, -3.5, -0.9], "RPBE": [-5.1, -1.7, 0.6], "range": [2.8, 2.3, 1.9], "range_without_RPBE": [1.2, 0.9, 0.8]}}, "backward": {"rev-vdW-DF2_zero_point_change_to_the_top_eV": -0.12, "rev-vdW-DF2_prefactor_over_the_top_at_300_°C_per_s": "6.7e+11", "log10_rate_constant_per_s": {"rev-vdW-DF2": [-8.1, -4.6, -2.2], "r²SCAN+rVV10": [-9.2, -5.5, -2.9], "optB88-vdW": [-8.4, -4.9, -2.4], "RPBE": [-9.7, -6.0, -3.3], "range": [1.6, 1.4, 1.1], "range_without_RPBE": [1.1, 0.9, 0.7]}}}, "in_rev-vdW-DF2": {"apart": {"Ta((CH3)3CN)(N(CH3)2)2(NH2)*": "Ta to 1 N and 4 Ta; N to 1 Ta (×3)", "H*": "H to 2 Ta", "Ta((CH3)3CN)(N(CH3)2)(NH2)*": "Ta to 1 N and 4 Ta; N to 1 Ta (×2)", "HN(CH3)2*": "N to 1 Ta"}, "along_the_path": {"before": {"eV_against_the_top_on_the_structures_mesh": -1.91, "parting_Ta1–N29_Å": 2.35, "forming_N29–H37_Å": 2.52, "bonded": "Ta to 1 N and 4 Ta; N to 1 Ta (×3); H to 2 Ta"}, "top": {"eV_against_the_top_on_the_structures_mesh": 0.0, "parting_Ta1–N29_Å": 2.9, "forming_N29–H37_Å": 1.26, "bonded": "Ta to 1 N and 4 Ta; N to 1 Ta (×3); H to 1 Ta"}, "after": {"eV_against_the_top_on_the_structures_mesh": -0.42, "parting_Ta1–N29_Å": 3.74, "forming_N29–H37_Å": 1.04, "bonded": "Ta to 1 N and 4 Ta; N to 1 Ta (×3)"}}, "at_the_top": {"bonds_to_the_slab_Å": {"Ta1–N(s)": [2.32], "Ta1–Ta(s)": [2.87, 3.13, 3.2, 3.26], "N15–Ta(s)": [2.03], "N29–Ta(s)": [2.34], "N34–Ta(s)": [2.28], "H37–Ta(s)": [1.94]}, "own_bonds_Å": {"C2–C6": 1.54, "C6–C7": 1.54, "C6–C11": 1.53, "Ta1–N15": 2.02, "C6–N15": 1.5, "Ta1–N20": 2.01, "C16–N20": 1.46, "N20–C21": 1.45, "C25–N29": 1.47, "N29–C30": 1.48, "Ta1–N34": 2.1, "N29–H37": 1.26}, "bader_charge_e": -0.48, "bader_charges_e": {"Ta1": 1.81, "C2": 0.02, "C6": 0.34, "C7": 0.02, "C11": -0.0, "N15": -1.29, "C16": 0.32, "N20": -1.13, "C21": 0.35, "C25": 0.29, "N29": -1.05, "C30": 0.3, "N34": -1.27}, "work_function_eV": {"clean": 4.27, "with_it": 3.4}, "d_band_centre_of_the_bonded_atoms_when_clean_eV": 0.9, "largest_move_of_a_slab_atom_Å": 0.24, "wavenumbers_cm-1": "916i 54 66 69 78 89 89 101 108 125 136 146 181 188 208 221 225 233 239 242 257 259 268 283 288 308 319 326 341 350 372 376 390 486 497 506 522 529 622 634 716 752 768 877 890 895 908 929 939 974 1011 1013 1022 1043 1060 1092 1110 1120 1138 1154 1157 1195 1196 1205 1237 1335 1337 1366 1382 1387 1406 1408 1414 1418 1422 1426 1431 1433 1436 1438 1441 1446 1451 1455 1461 1468 1503 1701 2857 2865 2882 2888 2898 2906 2911 2937 2942 2953 2968 2974 2980 2994 3002 3003 3010 3010 3027 3044 3058 3367 3448", "structure_Å": "Ta1 0.00 0.00 1.42; C2 -1.78 2.71 3.33; H3 -2.34 3.07 4.21; H4 -1.74 3.50 2.58; H5 -0.75 2.48 3.65; C6 -2.46 1.46 2.75; C7 -2.49 0.33 3.80; H8 -3.10 -0.52 3.45; H9 -2.95 0.69 4.73; H10 -1.49 -0.04 4.05; C11 -3.92 1.80 2.42; H12 -4.42 0.94 1.94; H13 -3.98 2.67 1.74; H14 -4.47 2.05 3.33; N15 -1.72 1.06 1.52; C16 1.87 2.04 2.69; H17 1.55 2.87 3.33; H18 1.81 2.37 1.64; H19 2.94 1.83 2.92; N20 1.05 0.86 2.90; C21 1.08 0.43 4.29; H22 0.58 1.17 4.95; H23 2.12 0.32 4.65; H24 0.56 -0.53 4.42; C25 1.18 -3.51 2.41; H26 1.99 -4.23 2.64; H27 0.48 -4.03 1.74; H28 0.68 -3.25 3.35; N29 1.73 -2.30 1.77; C30 2.81 -1.74 2.62; H31 2.47 -1.65 3.65; H32 3.11 -0.76 2.24; H33 3.69 -2.42 2.59; N34 -1.27 -1.67 1.46; H35 -0.90 -2.62 1.61; H36 -2.14 -1.58 1.98; H37 2.54 -2.74 0.91; Ta(s) 0.58 0.79 -1.27; Ta(s) -1.81 -1.63 -0.75; Ta(s) -2.01 1.72 -0.38; Ta(s) 1.50 -1.95 -0.53; N(s) 1.92 -0.01 0.12"}}, "notes": ["Whatever has over nine atoms other than H is in a wider cell than the rest. Each energy is taken against its own cell's clean slab."], "run_times": ["a search for a fragment's poses with the learned potential PET-MAD (204 atoms): 2,293 s on 16 vCPUs (Intel Xeon).", "a search for a step's saddles with the learned potential PET-MAD (205 atoms): 4,408 s on 16 vCPUs (AMD EPYC).", "rev-vdW-DF2 search for a saddle and its ends in our DFT code, with the learned potential PET-MAD choosing the steps (205 atoms): 4,383 s on 16 vCPUs (AMD EPYC).", "rev-vdW-DF2 relaxation of a slab in our DFT code (168 atoms): 202 s on 16 vCPUs (Intel Xeon).", "a run of our DFT code that needed more memory, 2 runs (168 to 205 atoms): 312 to 641 s each on 16 vCPUs (AMD EPYC).", "rev-vdW-DF2 single point on a slab in our DFT code, with a search for lower electronic states, 2 runs (168 to 205 atoms): 890 to 1,521 s each on 32 vCPUs (AMD EPYC).", "r²SCAN+rVV10 single point on a slab in our DFT code, with a search for lower electronic states, 2 runs (168 to 205 atoms): 729 to 1,000 s each on 16 vCPUs (AMD EPYC, Intel Xeon).", "optB88-vdW single point on a slab in our DFT code, with a search for lower electronic states, 2 runs (168 to 205 atoms): 248 to 496 s each on 16 vCPUs (AMD EPYC, Intel Xeon).", "RPBE single point on a slab in our DFT code, with a search for lower electronic states, 2 runs (168 to 205 atoms): 396 to 431 s each on 16 vCPUs (AMD EPYC, Intel Xeon).", "rev-vdW-DF2 single point on a slab in our DFT code, with a search for lower electronic states (168 atoms): 192 s on 16 vCPUs (AMD EPYC).", "searches for saddles and their ends with a learned potential, and not DFT (205 atoms): 35 s on one shared H100.", "rev-vdW-DF2 force constants of an adsorbate by finite differences in our DFT code, 7 runs (205 atoms): 3,397 to 9,022 s each on 16 vCPUs (AMD EPYC, Intel Xeon)."]}